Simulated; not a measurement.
{"formula": "Ni6CuZn", "space_group": "P-6m2", "property": "orbital make-up of the electronic states", "method": {"name": "r²SCAN, with Löwdin's projections of the states", "program": "our DFT code", "known_error": "In our tests on 61 crystals, our DFT code and VASP agreed within 0.05 eV on a centre and 1 point on a share nine times in ten, but another choice of orbitals often changes a share by 10 to 60% of itself, and typically moves a centre by 0.1 eV, or by 0.3 for an early metal's d and 0.7 for a metal's p."}, "notes": ["Our DFT code projects the states on free atoms' orbitals, made orthogonal by Löwdin's method, and our own script averages over energy, so counts and shares are approximate.", "A shell's centre is the mean energy of the middle 80% of its filled states, over all its element's atoms, and its marks are the means around their 10% and 90% points. Its count includes its share of the bonds, so a formally empty shell has one too.", "In our tests against measurement (in arXiv:1505.05245 and arXiv:2007.11150), r²SCAN put the d states of Zn and Cd 1.6 to 3.2 eV too high.", "Energies are from the Fermi level, and states are counted down to −12 eV, or −17 for Zn 3d. A shell may have gaps between its marks, so its centre is a mean and needn't be a level. Weight in a distant band can pull a mark far out, and the centre too.", "Densities of states are of both spins, and are converged to about 5%, except beside narrow peaks and in dips. Those at the Fermi level are averaged over about 0.1 eV, so beside a steep edge they take in its tail.", "The rest of the states lies in shells that aren't named, such as most elements' outer s, or in no orbital, as between the atoms. Most metals' empty p shells aren't projected on, so their neighbours' counts and shares take in part of that weight.", "The remaining notes are on the crystal's structure and ground state.", "r²SCAN can give a metal moments that are too large, or that the real one lacks, and can choose the wrong order."], "values": {"filled_shells": {"Ni 3d": {"electrons_per_atom": 8.9, "centre_eV": -2.0, "lower_mark_eV": -4.0, "upper_mark_eV": -0.6}, "Cu 3d": {"electrons_per_atom": 9.7, "centre_eV": -3.04, "lower_mark_eV": -4.4, "upper_mark_eV": -1.2}, "Zn 3d": {"electrons_per_atom": 10.0, "centre_eV": -7.4, "lower_mark_eV": -7.5, "upper_mark_eV": -6.7}}, "states_at_the_fermi_level_per_eV_per_atom": 0.71, "mean_states_per_eV_per_atom_in_ranges_from_the_fermi_level": {"−1.5 to 0 eV": 1.95, "−0.3 to 0 eV": 0.87, "0 to 0.3 eV": 0.82, "0 to 1.5 eV": 0.51}, "shares_at_the_fermi_level_percent": {"Ni 3d": 78, "Cu 3d": 4, "the rest": 18}, "states_at_the_fermi_level_per_eV_per_atom_of_its_element": {"Ni 3d": 0.74, "Cu 3d": 0.22, "Zn 3d": 0.014}}, "structure": {"cell": {"a": 4.968, "c": 4.069}, "sites": [["Ni", "3j", 0.5029, 0.4971, 0], ["Ni", "3k", 0.8325, 0.1675, 0.5], ["Cu", "1a", 0, 0, 0], ["Zn", "1d", "1/3", "2/3", 0.5]], "relaxed_in": "r²SCAN", "starting_structure": "a calculated one from the Alexandria database"}, "ground_state": {"method": "r²SCAN", "program": "our DFT code", "energy_above_hull_meV_per_atom": 49, "magnetic_order": "ferromagnetic"}, "notes_on_the_results": {"notes": ["Within 1.5 eV of the Fermi level the density of states, per eV and atom and averaged over about 0.1 eV, is highest (2.62) at −0.70 eV. Within 1.5 eV of the Fermi level it is lowest (0.26) at +1.05 eV."]}, "run_times": {"this_property": ["Our DFT code, r²SCAN single point with density of states (8 atoms, 576 k-points, 3,600-point k-mesh for the density of states, spin-polarised): 63 s on 16 vCPUs (AMD EPYC)."]}}